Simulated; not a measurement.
{"formula": "Cs3Rb2NaCl6", "space_group": "C2/m", "property": "electric field gradients and quadrupole couplings", "method": {"name": "r²SCAN+rVV10", "program": "dft", "known_error": "In our tests on 74 crystals, 83 quadrupole couplings of various elements lay typically 10% from the measured ones, and within 25% four times in five, though small ones can be far off."}, "notes": ["The gradients are for atoms at rest. Vzz is the tensor's principal value of largest size. A coupling is the size of eQVzz/h, for the isotope's tabulated quadrupole moment Q (Stone, IAEA, INDC(NDS)-0833, 2021). A site's number counts its element's sites in the structure's order.", "The remaining notes are on the crystal's structure and ground state.", "The gap of a halide in r²SCAN+rVV10 is typically 25 to 35% too narrow, by our tests."], "values": {"sites": {"Cs1": {"Vzz_1e21_V_per_m2": -9.04, "asymmetry": 0.04, "isotope": "133Cs", "quadrupole_coupling_size_MHz": 0.75, "highest_NQR_line_MHz": 0.161}, "Cs2": {"Vzz_1e21_V_per_m2": -6.29, "asymmetry": 0.3, "isotope": "133Cs", "quadrupole_coupling_size_MHz": 0.521, "highest_NQR_line_MHz": 0.111}, "Rb": {"Vzz_1e21_V_per_m2": 2.96, "asymmetry": 0.11, "isotope": "87Rb", "quadrupole_coupling_size_MHz": 9.57, "highest_NQR_line_MHz": 4.79}, "Na": {"Vzz_1e21_V_per_m2": 0.17, "asymmetry": 0.5, "isotope": "23Na", "quadrupole_coupling_size_MHz": 0.428, "highest_NQR_line_MHz": 0.223}, "Cl1": {"Vzz_1e21_V_per_m2": 1.31, "asymmetry": 0.24, "Vzz_axis": "towards a neighbouring Na", "isotope": "35Cl", "quadrupole_coupling_size_MHz": 2.6, "highest_NQR_line_MHz": 1.31}, "Cl2": {"Vzz_1e21_V_per_m2": 1.44, "asymmetry": 0.18, "Vzz_axis": "towards a neighbouring Na", "isotope": "35Cl", "quadrupole_coupling_size_MHz": 2.84, "highest_NQR_line_MHz": 1.43}}}, "structure": {"cell": {"a": 8.017, "b": 13.804, "c": 8.132, "beta": 109.16}, "sites": [["Cs", "2a", 0, 0, 0], ["Cs", "4g", 0, 0.3253, 0], ["Rb", "4h", 0, 0.1648, 0.5], ["Na", "2d", 0, 0.5, 0.5], ["Cl", "4i", 0.2673, 0, 0.7274], ["Cl", "8j", 0.2244, 0.3467, 0.7158]], "relaxed_in": "r²SCAN+rVV10", "starting_structure": "a calculated one from the Alexandria database"}, "ground_state": {"method": "r²SCAN+rVV10", "program": "dft", "energy_above_hull_meV_per_atom": 53, "magnetic_order": "none"}, "notes_on_the_results": {"notes": ["By Löwdin's projections, Cl1's p orbital along the axis of Vzz holds 1.87 electrons, and the two across it 1.88 each on average; Cl2's p orbital along the axis of Vzz holds 1.87 electrons, and the two across it 1.88 each on average. These counts move charge from anions to cations, so they compare only between sites with like neighbours, and to about 0.03 electron. In our tests an imbalance of under 0.2 electron followed the gradient poorly."]}, "run_times": {"this_property": ["r²SCAN+rVV10 single point with electric field gradients (12 atoms, 96 k-points): 15 s on 16 vCPUs (Intel Xeon).", "r²SCAN+rVV10 single point (12 atoms, 96 k-points): 15 s on 16 vCPUs (Intel Xeon).", "Together these used 8.0 vCPU-minutes."]}}